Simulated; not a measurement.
{"fragment": "Rh(CH2CHCCH2)Cp", "formula": "RhC9H10", "abbreviations": {"Cp": "cyclopentadienyl, C5H5"}, "face": "Rh(211)", "about": "Part of a network of reactions for the thermal atomic layer deposition of Rh on itself. The slab was cut from the crystal at rev-vdW-DF2's lattice (a = 3.811 Å), and is 8.4 Å thick, with its lowest 50% of atoms held. It has (111) terraces three atoms wide, between (100) steps. In rev-vdW-DF2's tests of this slab with Cl, CO and an adatom, a finer k-mesh than the energies' moved an energy of adsorption by up to 0.02 eV (1.3%), a wider cell (where the site was the same) by 0.006 eV (0.4%), and more held layers by 0.03 eV (1.7%), where the percentages are of those energies' mean size. The clean slab has no moment in rev-vdW-DF2, but r²SCAN+rVV10 has a magnetic state that is 2 meV an atom lower, which isn't used.", "method": "Plane-wave PAW DFT. rev-vdW-DF2 made the structures and vibrations, from starts that learned potentials proposed, and r²SCAN+rVV10, optB88-vdW and RPBE are single points on those structures. optB88-vdW is close kin to rev-vdW-DF2, so their agreement shows little, and RPBE has no dispersion, so it binds large fragments too weakly. A star marks what is adsorbed. Each fragment is alone in its cell on a clean face, where a film that grows is crowded and rough. Energies are electronic, with no zero-point energy unless they say so. The slab is Rh120, with its lowest 60 atoms held, in a cell of 1.78 nm² by 25 Å, with a dipole correction. Its k-mesh is 2×2 shifted for structures and 2×2 shifted for energies, which are extrapolated from a Gaussian smearing of 0.2 eV. Each energy had a search for lower electronic states. rev-vdW-DF2's also tested for a magnet, and the other methods have spin only where it found one. Free molecules and solids were relaxed in rev-vdW-DF2 too, in cells and meshes of their own, and each method has one cutoff for them and the slab. Atoms count as bonded within 1.22 times the sum of their covalent radii plus 0.1 Å, and hollows of different stacking aren't told apart. Wavenumbers are with the slab held still, so by the reduced mass the stretch of a bond to one of its atoms is too low, by up to about half where that atom is much the lighter.", "search": "The learned potential PET-MAD relaxed 112 starts, which were made by docking it at random sites. It then tried 96 changes to the lowest. Another learned potential relaxed 144 more starts. DFT relaxed 4 of the proposed structures.", "known_errors": ["Against 9 binding energies of H, O and small molecules on Ru, Rh and Ir, derived from measurements, the mean absolute error was 0.33 eV (29% of the mean size) in rev-vdW-DF2, 0.49 (43%) in r²SCAN+rVV10, 0.33 (29%) in optB88-vdW and 0.29 (25%) in RPBE. In rev-vdW-DF2, all of them were too strong. RPBE's error is mostly that of NH₃ and two alkanes, which it binds too weakly or not at all. In rev-vdW-DF2, 7 differences between them of over 0.2 eV (0.61 on average) were 25% off, and 100% had the right sign. So rev-vdW-DF2 missed our pass mark (0.2 eV and 25%, with differences under 50% off and 85% right in sign). Trends between faces are barely tested. No measured case had a halogen, a precursor or a large ligand, or was on Mo or a compound.", "In all 26 whole reactions that were checked against tabulated enthalpies (of metal halides, carbonyls and RuO₄), all four methods put the way from the gaseous precursor to the film too far uphill, by a mean 1.6 to 1.9 eV a molecule (47% to 57% of the mean size). Their spread doesn't show this error, and how it's shared among the steps is unknown.", "A random 75 early fragments were searched again, about three times as hard and from another seed. In rev-vdW-DF2 that found a state over 0.1 eV lower (3% of a mean formation energy) in 6 of them, by at most 0.8 eV. The larger ones among them had had about 50 to 65 starts on PET-MAD, where later ones have 112."], "first_starts_that_became_something_else_on_PET-MAD": {"RhH(cyclo[CCCHCHCH])(CH2CHCCH2)* + H*": 1, "Rh(CH2CCCH2)(Cp)* + H*": 1, "Rh(CH2CCHCH)(Cp)* + H*": 1}, "formation_energy_eV": {"reaction": "Rh(solid) + 9 CH4(g) → Rh(CH2CHCCH2)(Cp)* + 13 H2(g)", "rev-vdW-DF2": 6.85, "r²SCAN+rVV10": 7.57, "optB88-vdW": 7.0, "RPBE": 10.26, "range": "3.41 eV, 43% of their mean size (0.72 eV without RPBE)", "signs": "agree"}, "in_rev-vdW-DF2": {"bonded": "Rh to 5 Rh; C to 1 Rh (×5); C to 2 Rh (×2); H to 1 Rh", "bonds_to_the_slab_Å": {"Rh1–Rh(s)": [2.56, 2.61, 2.67, 2.76, 2.76], "C2–Rh(s)": [2.12], "C5–Rh(s)": [2.29, 2.45], "C6–Rh(s)": [2.15], "C8–Rh(s)": [2.23, 2.27], "H10–Rh(s)": [1.96], "C13–Rh(s)": [2.19], "C15–Rh(s)": [2.2], "C17–Rh(s)": [2.15]}, "own_bonds_Å": {"Rh1–C5": 2.18, "C2–C5": 1.46, "C5–C6": 1.47, "C6–C8": 1.44, "C8–H10": 1.14, "Rh1–C11": 2.18, "C11–C13": 1.47, "C13–C15": 1.44, "C15–C17": 1.48, "Rh1–C19": 2.23, "C11–C19": 1.43, "C17–C19": 1.47}, "bader_charge_e": -0.36, "bader_charges_e": {"Rh1": 0.22, "C2": -0.11, "C5": -0.22, "C6": -0.08, "C8": -0.19, "C11": -0.09, "C13": -0.08, "C15": -0.09, "C17": -0.1, "C19": -0.09}, "work_function_eV": {"clean": 5.14, "with_it": 4.45}, "d_band_centre_of_the_bonded_atoms_when_clean_eV": -1.74, "largest_move_of_a_slab_atom_Å": 0.17, "wavenumbers_cm-1": "83 89 110 116 129 139 159 178 249 299 318 322 339 358 378 414 464 508 567 586 686 704 728 747 759 771 778 822 856 863 865 917 925 944 990 993 1011 1020 1034 1096 1113 1177 1221 1261 1298 1327 1338 1358 1370 1413 2506 2939 2972 3039 3040 3053 3081 3092 3098 3116", "poses_and_their_eV_above_it_on_the_structures_mesh": [["Rh to 5 Rh; C to 1 Rh (×5); C to 2 Rh (×2); H to 1 Rh", 0.0], ["Rh to 5 Rh; C to 1 Rh (×8)", 0.02], ["Rh to 5 Rh; C to 2 Rh (×2); C to 1 Rh (×5); H to 1 Rh", 0.06], ["Rh to 5 Rh; C to 1 Rh (×6)", 0.24]], "structure_Å": "Rh1 0.00 0.00 0.84; C2 0.74 2.81 1.32; H3 -0.35 2.80 1.25; H4 1.14 3.57 2.00; C5 1.48 1.55 1.24; C6 2.81 1.66 1.86; H7 2.92 2.49 2.57; C8 3.89 0.72 1.82; H9 4.72 0.90 2.52; H10 3.59 -0.38 1.80; C11 -0.68 -0.91 2.70; H12 0.22 -1.16 3.26; C13 -1.70 -1.90 2.33; H14 -1.64 -2.94 2.62; C15 -2.92 -1.19 2.05; H16 -3.92 -1.62 2.11; C17 -2.67 0.26 2.17; H18 -3.45 0.93 2.53; C19 -1.28 0.39 2.63; H20 -0.89 1.29 3.11; Rh(s) -0.38 1.34 -1.44; Rh(s) 0.19 -1.33 -1.40; Rh(s) 2.00 0.45 -0.69; Rh(s) -2.51 0.87 0.12; Rh(s) -1.97 -1.80 0.15; Rh(s) 1.48 3.12 -0.64; Rh(s) 3.91 2.17 0.09; Rh(s) 4.45 -0.50 0.04"}, "run_times": ["a search for a fragment's poses with the learned potential PET-MAD (140 atoms): 1,206 s on 16 vCPUs (AMD EPYC).", "relaxations with a learned potential, and not DFT (140 atoms): 43 s on one shared H100.", "rev-vdW-DF2 relaxation of a slab, 5 runs (120 to 140 atoms): 124 to 2,436 s each on 16 vCPUs (AMD EPYC, Intel Xeon).", "rev-vdW-DF2 single point on a slab, with a search for lower electronic states, 4 runs (120 to 140 atoms): 351 to 678 s each on 16 vCPUs (AMD EPYC, Intel Xeon).", "r²SCAN+rVV10 single point on a slab, with a search for lower electronic states, 2 runs (120 to 140 atoms): 288 to 295 s each on 16 vCPUs (AMD EPYC).", "optB88-vdW single point on a slab, with a search for lower electronic states, 2 runs (120 to 140 atoms): 85 to 143 s each on 16 vCPUs (AMD EPYC).", "RPBE single point on a slab, with a search for lower electronic states, 2 runs (120 to 140 atoms): 157 to 174 s each on 16 vCPUs (Intel Xeon).", "rev-vdW-DF2 force constants of an adsorbate by finite differences in the DFT code, 4 runs (140 atoms): 2,044 to 3,106 s each on 16 vCPUs (AMD EPYC, Intel Xeon)."]}